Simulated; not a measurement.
{"formula": "Rb4La3CeSe8", "space_group": "R-3m", "property": "magnetic ordering temperature, exchange couplings and magnons", "method": {"name": "r²SCAN+rVV10 fit to collinear orders' energies, with a classical Monte Carlo", "program": "The DFT code and UppASD 6.0.2", "known_error": "Our tests had too few crystals with such spins to give its error."}, "notes": ["These values belong to the calculated collinear order, which may well not be the real one, and another order would have others.", "The Curie–Weiss temperature is much rougher than an ordering temperature, and can have the wrong sign where couplings compete.", "With the same couplings, quantum spins S would have mean-field and Curie–Weiss temperatures (S + 1)/S times as large as these classical ones.", "The remaining notes are on the crystal's structure and ground state.", "r²SCAN leaves the 4f electron of trivalent Ce at the Fermi level, which can make an insulator a metal. A partly filled 4f shell has several states in r²SCAN, and a calculation can end in one that is up to 0.1 eV per atom above the lowest.", "r²SCAN+rVV10 can choose the wrong magnetic order, or give one to a crystal that really has none."], "caution": "Some of these results are doubtful; see the notes after them.", "values": {"curie_temperature_K": null}, "structure": {"cell": {"a": 8.858, "c": 23.635}, "sites": [["Rb", "3a", 0, 0, 0], ["Rb", "9e", 0.5, 0, 0], ["La", "9d", 0.5, 0, 0.5], ["Ce", "3b", 0, 0, 0.5], ["Se", "6c", 0, 0, 0.2351], ["Se", "18h", 0.1655, 0.8345, 0.5681]], "relaxed_in": "r²SCAN+rVV10", "starting_structure": "a calculated one from the Alexandria database"}, "ground_state": {"method": "r²SCAN+rVV10", "program": "dft", "energy_above_hull_meV_per_atom": 0, "magnetic_order": "ferromagnetic", "kind_of_order_is_decided_in_this_method": false}, "notes_on_the_results": {"notes": ["Because of the f moments of Ce, none of the figures below is given as a value.", "The couplings are from the energies of collinear orders, with the relaxed crystal held. 6 runs were made, in cells of up to 32 atoms, of which 1 is left out, for moments that changed their sizes or directions. The k-meshes have 12 to 16 points.", "They are fitted to E = −Σ J e·e over pairs of unit vectors, so a positive J favours parallel spins. There are 2 couplings, out to 9.4 Å, which take in those of longer bonds. They have as many terms as there are energies, so nothing tests the fit. The spins are Ce 1.0 μB, by the orders' net moments. Spin–orbit coupling is left out, and the functional describes the f moments of Ce badly, so what follows may be far from the truth. One of the orders lies 0.08 meV per spin below the calculated order.", "The chief couplings in meV, each with the first atom's number of such neighbours: Ce–Ce −0.02 (6 at 8.86 Å), 0.00 (6 at 9.39 Å).", "All of one atom's couplings add up to: Ce −0.12 meV.", "Cooled in UppASD, the model ends in a spiral or canted state, 0.09 meV per spin below this order. In that state the Ce–Ce pairs at 8.86 Å that are parallel in this order have a mean cosine of −0.50, and the Ce–Ce pairs at 9.39 Å that are parallel in this order have a mean cosine of −0.04.", "In a classical Monte Carlo (UppASD) the cooled state orders at 0.07 K, against 0.20 K in mean field. That state isn't the collinear order that was calculated. Many other orders have almost the same energy, and the order in which the simulated sample began may only be frozen in, so the Monte Carlo's figure is an upper bound. The Curie–Weiss temperature is −0.46 K for these classical spins.", "The remaining notes are on the crystal's structure and ground state.", "The magnetic order is undecided, since the lowest states are too close to rank with confidence. The spins lie 8.9 Å or more apart and hardly couple, so they would be paramagnetic at all but the lowest temperatures.", "Beside the open 4f shell of trivalent Ce, the gap in r²SCAN+rVV10 usually opens at the 4f levels, and one of this size was typically a third of HSE06's in our tests."]}, "run_times": {"this_property": ["r²SCAN+rVV10 single point, 6 runs (32 atoms, spin-polarised): from 1.7 min to 3.0 min (both of those: 12 k-points) on 16 vCPUs (Intel Xeon), summing to 14 min.", "UppASD, classical Heisenberg Monte Carlo temperature scan with the model's ground state (1 spin and 6 couplings per cell, supercells of some thousands of spins): 21 s on 16 vCPUs (Intel Xeon).", "Together these used 3.8 vCPU-hours."]}}